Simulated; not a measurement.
{"formula": "HgSH", "space_group": "P2_1/c", "property": "relaxed structure and formation energy", "method": {"name": "r²SCAN+rVV10", "program": "dft", "known_error": "On molecular and organic crystals with hydrogen in our tests, none with a Hubbard U, it put 14 formation energies 0.1 eV per atom below their measured enthalpies, and made volumes 5% too small, on average. Its competing phases and elements may have used any of our builds. Put on one zero, their energies agreed within 0.13 meV per atom in nine of ten, but about one magnetic run in fifty ended in another state."}, "notes": ["The values with spin–orbit coupling rest on a further run, with no atom moved. All the others leave it out.", "The hull is built from a list of measured and predicted phases of these elements, in the same method. Most of those were relaxed by a learned potential and then loosely by DFT, which in a few left the potential's cell as it was.", "The formation energy leaves out zero-point energy, which matters with so much hydrogen.", "The cohesive energy is relative to free atoms, and not to free molecules."], "caution": "Some of these results are doubtful; see the notes after them.", "structure": {"cell": {"a": 6.305, "b": 6.478, "c": 6.401, "beta": 115.35}, "sites": [["Hg", "4e", 0.1491, 0.047, 0.4169], ["H", "4e", 0.2702, -0.0944, 0.049], ["S", "4e", 0.3656, 0.0753, 0.1766]], "relaxed_in": "r²SCAN+rVV10", "before_relaxation": {"source": "a calculated one from the Alexandria database", "space_group": "P2_1/c", "cell": {"a": 6.367, "b": 7.889, "c": 6.766, "beta": 114.96}, "sites": [["Hg", "4e", 0.1641, 0.0611, 0.4483], ["H", "4e", 0.2945, 0.0191, 0.0777], ["S", "4e", 0.3872, 0.1401, 0.2319]]}}, "values": {"formation_energy_eV_per_atom": -0.128, "energy_above_hull_meV_per_atom": 40, "cohesive_energy_eV_per_atom": 2.18, "band_gap_eV": 1.96, "gap_is_direct": false, "least_direct_gap_eV": 2.2, "density_g_per_cm3": 6.57, "volume_Å3_per_atom": 19.69, "magnetic_order": "none", "formation_energy_with_spin_orbit_eV_per_atom": -0.132, "band_gap_with_spin_orbit_eV": 1.95, "least_direct_gap_with_spin_orbit_eV": 2.22, "dimensions_of_bonding": 0, "is_polar": false, "nearest_neighbours_Å": {"H–S": 1.35, "Hg–S": 2.46}, "neighbours": {"Hg": "3 S (1 at 2.46, 1 at 2.94 and 1 at 3.15 Å) and 1 Hg at 2.60 Å [HgS₃, with angles of 72, 86 and 93°]", "H": "1 S at 1.35 Å", "S": "1 H at 1.35 Å and 3 Hg (1 at 2.46, 1 at 2.94 and 1 at 3.15 Å)"}, "lowest_mixture_of_other_formulas": [{"formula": "H2S", "space_group": "Pbcm", "share_of_atoms": 0.5, "formation_energy_eV_per_atom": -0.175, "structure_is_from": "the Materials Project"}, {"formula": "HgS", "space_group": "P3_221", "share_of_atoms": 0.333, "formation_energy_eV_per_atom": -0.242, "structure_is_from": "the Materials Project"}, {"formula": "Hg", "share_of_atoms": 0.167}], "energy_above_that_mixture_meV_per_atom": 40}, "notes_on_the_results": {"notes": ["DFT reaches this structure both by itself and after a learned potential has taken the relaxation's first steps. No distortion of lower symmetry was looked for, except any that an order of spins or orbitals brings, so the crystal may be unstable against one.", "The crystal's relaxation moved far from the starting structure.", "Through its 3 S, Hg shares an edge with 1 Hg, and corners with 4 Hg (Hg–S–Hg 100 to 137°).", "The strongest bonds, judged by their lengths, form separate Hg₂H₂S₂ groups, and the shortest contact between those is Hg–S at 2.94 Å.", "The formation energy is relative to solid Hg, H₂ molecules and orthorhombic S₈.", "Another structure of this formula, one from Alexandria in space group P2_1/c too, is level with the crystal, and has nearly the same volume.", "No moments survive from a start with parallel spins.", "The band gap is indirect, from the zone-boundary point k = (0.5, 0, 0) to the zone-boundary point k = (0, 0.5, 0.5). The least direct gap lies at the zone-boundary point k = (0.5, 0, 0). Here k is in the reciprocal axes of the conventional cell.", "In our tests on crystals of molecules, so narrow a gap in r²SCAN+rVV10 was typically 25 to 40% narrower than HSE06's, which may itself be too narrow."]}, "run_times": {"relaxation_and_ground_state": ["The learned potential PET-MAD, first guess at the structure, which DFT may not use (12 atoms): 19 s on 4 vCPUs (AMD EPYC).", "r²SCAN+rVV10 single point, 3 runs (12 atoms): from 7 s (36 k-points) to 17 s (32 k-points, spin-polarised) on 4 vCPUs (Intel Xeon), summing to 37 s.", "r²SCAN+rVV10 relaxation, 4 runs (12 atoms): from 12 s (3×3×3 k-mesh, 12 steps) to 31 s (45 k-points, 16 steps) on 4 vCPUs, summing to 84 s.", "r²SCAN+rVV10 relaxation (12 atoms, 180 k-points, 2 steps): 3 s on one H100 GPU.", "r²SCAN+rVV10 single point with band energies, 2 runs (12 atoms, 40 k-points): 7 s (bands at 31 k-points) and 13 s (bands at 111 k-points) on 4 vCPUs.", "r²SCAN+rVV10+SOC single point with band energies (12 atoms, 36 k-points, bands at 14 k-points): 26 s on 4 vCPUs (Intel Xeon 6975P-C).", "Together these used 12 vCPU-minutes and 3 s of an H100."]}}